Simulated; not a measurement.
{"defect": "interstitial O", "place": "8.1 Å into the Si from interface 1, squeezed Si(001) under SiO₂", "stack": "SiO₂ on squeezed Si(001)", "series": ["interstitial O beside site 64 in a stack of SiO₂ on Si(001) (model 3), and in stacks of the same bonding, by the stack's biaxial strain"], "model": "The clean cell has 208 atoms and is 10.7 × 10.7 Å in the plane. It repeats 18 Å of Si and 12 Å of amorphous SiO₂, with no vacuum. In the plane the Si is squeezed by 1.5% from r²SCAN's lattice constant (a = 5.444 Å), and the oxide with it. The film is one small, fully bonded network of about 2.2 g/cm³, which stands in for the glass. The channel's atoms with one, two and three bonds to O number 2, 5 and 2 at interface 1, and 2, 5 and 0 at interface 2. The cell has the bonds of a model of SiO₂ on Si(001). That is one of 48 networks that were annealed by switching bonds under a model of springs, with six H atoms on chosen sorts of site. The learned potential PET-MAD relaxed the lowest, and r²SCAN chose among eight for a low energy, a clean gap, a small field in the channel and a usual density. The cell was aged until 47 anneals and pushes with PET-MAD proposed nothing that r²SCAN put 0.01 eV lower. r²SCAN then relaxed its atoms and its period. A real interface has many local structures, and this is only one. The disorder of so small a cell leaves a built-in field of about 0.5 V/nm in the film, in HSE06, which shifts its levels with depth.", "method": "Plane-wave PAW DFT in our DFT code, with waves that fade out about a cutoff of 510 eV and end at 561, the one k-point (¼, ¼, ¼) and 0.01 eV of Gaussian smearing. The meta-GGA r²SCAN and the screened hybrid HSE06 each relaxed all the atoms, at a fixed lattice. The learned potential PET-MAD, which knows no charge, relaxed 68 starts near this site and proposed 32 forms. Rough neutral single points, and then the relaxed states' orbitals, suggested which charges could be stable with the Fermi level between about -0.3 and 1.2 eV on HSE06's scale below. No charge past ±4 was tried, nor past ±2 in a cell that differs from the clean one only by an O atom or an added H. r²SCAN relaxed the likeliest forms, and some that were built by rule, with the charge +1, 0 or −2. In each charge that it held, it also relaxed any new form among the lowest two that another learned potential found from those forms and 32 or more distortions. That search had two rounds, whose starts and forms are counted together, repeats included. The second had more and other distortions, and handed up to twice as many forms to r²SCAN. HSE06 relaxed the lowest of them and further starts, with the charge +1 or 0. Each charge's lowest state was then solved again, in every functional, with a free spin and a search for lower electronic states. A charge counts only if it stays at the defect. Its periodic images are removed by this study's own solution of Komsa and Pasquarello's model, with a Gaussian charge and a fitted dipole between layers of calculated permittivity, lined up at the far atoms. As a check, HSE06 relaxed each state again in a cell of twice the area, without that search. A layer's band edges are calculated apart, in the same functional on a k-mesh, and lined up by the potential at its inner atoms. They are the bulk material's, and lack a thin layer's confinement, though a monolayer's are those of the lone sheet. A crystal's have r²SCAN's shift from spin–orbit coupling, which nothing else has, and a glass's lie in the tails of its bands. No energy has vibrations or temperature.", "known_errors": "Against 10 measured levels of dangling bonds at Si and SiC under SiO₂, HSE06 was 0.58 eV off on average (28% of the gap). That failed our check, as it did no better between like cases than predicting no change. On Si its +1/0 levels were on average 0.31 eV too low (28%), and its 0/−1 levels 0.13 eV too high (12%). On SiC those of a C adatom over a second-layer C, which may not be the measured centre, were 2.01 eV too high (62%). Against 46 measured levels of main-group defects in bulk crystals, placed in the middle of such stacks' channels, HSE06 gave a value for 43, and was 0.13 eV off on average (7% of the gap). That missed our marks, but beat predicting no change between like cases. Against 24 measured levels of transition metals placed likewise, HSE06 was 0.18 eV off on average (13% of the gap). That passed our check. Against 9 measured levels in insulators, which are less surely assigned, HSE06 gave a value for 7, and was 0.54 eV off on average (8% of the insulator's calculated gap), mostly too low. That missed our marks, but beat predicting no change between like cases. Against 36 measured valence offsets at insulators, HSE06 was 0.73 eV off on average (36% of their size), mostly too low. That missed our marks, but beat predicting no change between like cases. HSE06's isotropic hyperfine couplings were a median of 22% from 9 measured ones. That missed our marks, but beat predicting no change between like cases. A 4×4 k-mesh moved r²SCAN's formation energies of seven defects by up to 0.03 eV (about 1%) in a stack on Si that is 12 Å wide, and a Si vacancy's by 0.18 eV (about 5%) in one of 11 Å. The search for forms had one round unless the method says two, and it can miss a lower one, above all in a glass. After one round, a harder search put some charge over 0.1 eV lower in r²SCAN in 18 of 70 random defects, by 0.55 eV on average (19% of those formation energies) and up to 1.3. After two, a third round did so in 8 of 50 others, by 0.47 eV on average (23% of those formation energies) and up to 1.0. A state with fewer than two unpaired electrons had our DFT code's light search for lower electronic states, and its standard one lowered none of 180 such states. In 139 defects, VASP's r²SCAN levels on the same structures differed by 0.02 eV on average (0.8% of the first layer's HSE06 gap).", "notes": ["A cell of twice the area moves HSE06's energy of charge 0 by +0.17 eV, so the values aren't converged to better than that.", "None of the other charges that were tried gave HSE06 a deep level in that range. This cell can't show a shallow level."], "conventions": "Edges, levels and orbitals count from each functional's own valence edge of Si, where that layer comes nearest to the defect. A formation energy has the Fermi level there, and exchanges atoms with O₂ molecules. Atoms keep their numbers in the clean stack. The near atoms' places count from the defect's centre, with z across the layers. Each is at its periodic image nearest that, so a bond may cross the cell's edge. An IAO charge is an atom's charge in our DFT code's intrinsic atomic orbitals.", "band_edges_eV": {"HSE06": {"Si": {"valence": 0.0, "conduction": 0.95}, "amorphous SiO₂": {"valence": -3.52, "conduction": 3.95}}, "HISS": {"Si": {"valence": 0.0, "conduction": 1.23}, "amorphous SiO₂": {"valence": -4.02, "conduction": 4.52}}, "TASK": {"Si": {"valence": 0.0, "conduction": 0.8}, "amorphous SiO₂": {"valence": -3.35, "conduction": 5.15}}, "r²SCAN": {"Si": {"valence": 0.0, "conduction": 0.58}, "amorphous SiO₂": {"valence": -2.95, "conduction": 3.42}}, "G₀W₀ from HSE06, in the bulk crystal, on HSE06's scale, with no like correction to the defect's levels": {"known_error": "G₀W₀'s edges aren't shown to be better than the hybrids'. It has no vertex terms or vibrations, its gap of Si is 1.41 eV, or 26% over the 1.12 measured at room temperature, and a start from r²SCAN made seven crystals' gaps 6 to 15% narrower.", "Si": {"valence": -0.55, "conduction": 0.68}}}, "lowest held charges as the Fermi level rises through the gap of Si": {"HSE06": ["0"], "HISS": ["0"], "TASK": ["0"], "r²SCAN": ["0"]}, "charge_states": [{"charge": "0", "formation_energy_eV": {"HSE06": -2.72, "HISS": -2.94, "r²SCAN": -2.9}, "in_HSE06": {"net_spin_moment_mu_B": 0, "atoms": [{"atom": "O209", "bonds_angstrom": {"Si55": 1.616, "Si61": 1.619}, "bond_angles_degrees": [155.3], "iao_charge": -0.92}, {"atom": "Si55", "bonds_angstrom": {"O209": 1.616, "Si64": 2.309, "Si46": 2.318, "Si47": 2.321}, "bond_angles_degrees": [92.6, 105.9, 111.7, 113.3, 114.9, 116.0], "iao_charge": 0.57, "iao_charge_in_the_clean_stack": 0.0}, {"atom": "Si61", "bonds_angstrom": {"O209": 1.619, "Si50": 2.297, "Si68": 2.311, "Si69": 2.314}, "bond_angles_degrees": [96.8, 101.1, 110.5, 113.8, 115.1, 116.6], "iao_charge": 0.55, "iao_charge_in_the_clean_stack": 0.0}], "new_bonds_angstrom": {"Si55–O209": 1.62, "Si61–O209": 1.62}, "broken_bonds_angstrom": {"Si55–Si61": 3.16}, "largest_move_of_a_host_atom_angstrom": {"within 5 Å": 0.41, "beyond": 0.1}, "included_correction_for_periodic_images_eV": 0.0, "near_atoms_angstrom": {"O209": [0.0, 0.0, 0.0], "Si55": [0.7, -0.85, -1.19], "Si61": [-1.11, 0.98, 0.65], "Si64": [1.93, -2.12, 0.3], "Si69": [0.35, 2.24, 1.93], "Si68": [-2.37, -0.52, 1.88], "Si46": [1.9, 0.69, -2.44], "Si50": [-2.26, 2.1, -1.0], "Si47": [-0.86, -2.03, -2.43], "Si78": [1.67, 0.68, 3.05], "Si72": [3.07, -0.65, 1.71], "Si79": [-0.88, -1.87, 3.05], "Si71": [0.49, -3.27, 1.75], "Si54": [3.13, 2.03, -0.95], "Si62": [1.77, 3.39, 0.44], "Si52": [-2.19, -3.29, -0.95], "Si60": [-3.57, -1.93, 0.42]}}, "change of HSE06's formation energy in a cell of twice the area, eV": 0.17, "higher_forms_without_the_electronic_search": {"r²SCAN": [{"eV_higher": 0.11, "net_spin_moment_mu_B": 0, "new_bonds_angstrom": {"Si55–O209": 1.62, "Si64–O209": 1.61}, "broken_bonds_angstrom": {"Si55–Si64": 3.17}}, {"eV_higher": 0.14, "net_spin_moment_mu_B": 0, "new_bonds_angstrom": {"Si54–O209": 1.61, "Si57–O209": 1.62}, "broken_bonds_angstrom": {"Si54–Si57": 3.18}}, {"eV_higher": 3.22, "net_spin_moment_mu_B": 0, "new_bonds_angstrom": {"Si43–O209": 1.72, "Si46–O209": 1.73}}]}}], "to_add_to_HSE06's_formation_energies_eV": {"with O from amorphous SiO₂ that is in equilibrium with the element Si": 4.29}, "charges_tried_and_not_held": {"HSE06": {"+1": "a hole lay in the stack's own filled states, wholly or in part"}, "r²SCAN": {"+1": "a hole lay in the stack's own filled states, wholly or in part"}}, "agreement_of_the_functionals": {"formation_energies_of_one_sign": "1 of 1"}, "run_times": ["r²SCAN relaxation in our DFT code, 12 runs (208 to 209 atoms): 33 to 327 s each on 16 vCPUs (AMD EPYC, AMD EPYC 9755, Intel Xeon, Intel Xeon Platinum 8488C).", "search of the defect's forms with the learned potential PET-MAD, 2 runs (209 atoms): 372 to 382 s each on 16 vCPUs (AMD EPYC).", "r²SCAN single point with a search for lower states in our DFT code, 2 runs (208 to 209 atoms): 86 to 115 s each on 16 vCPUs (AMD EPYC).", "r²SCAN rough single points on the proposed forms in our DFT code, 4 runs (209 atoms): 39 to 91 s each on 16 vCPUs (AMD EPYC 9755, AMD EPYC 9R45, Intel Xeon).", "relaxations with a learned potential, and not DFT, 2 runs (209 atoms): 5 to 9 s each on one shared H100.", "HSE06 relaxation in our DFT code, 3 runs (208 to 209 atoms): 219 to 1,020 s each on 16 vCPUs (AMD EPYC, Intel Xeon).", "HSE06 single point with a search for lower states in our DFT code (208 atoms): 24 s on one H200.", "HSE06 single point with a search for lower states in our DFT code (209 atoms): 1,865 s on 16 vCPUs (Intel Xeon).", "HISS single point with a search for lower states in our DFT code (209 atoms): 41 s on one H100.", "HISS single point with a search for lower states in our DFT code (208 atoms): 54 s on one H200.", "TASK single point with a search for lower states in our DFT code (209 atoms): 10 s on one H100.", "TASK single point with a search for lower states in our DFT code (208 atoms): 69 s on 16 vCPUs (AMD EPYC).", "HSE06 relaxation in our DFT code (416 atoms): 33 s on one H200.", "HSE06 relaxation in our DFT code (417 atoms): 27 s on one H100."]}